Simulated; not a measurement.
{"formula": "Ba2Bi2O7", "space_group": "Imma", "property": "point defect", "of": {"defect": "Bi vacancy", "site": ["Bi", "4d", 0.25, 0.25, 0.75]}, "method": {"name": "r²SCAN supercell at one k-point, searched from several starting structures in PBEsol, corrected for its size, and set against HSE06's band edges", "program": "VASP 6.6.1, with our DFT code for the band edges and the permittivity, and pydefect 0.10.1 for the correction"}, "caution": "Some of these results are doubtful; see the notes after them.", "values": {"host_band_gap_eV": 1.43, "stable_charges": [3, 2, 1, 0], "further_charges_may_be_stable": true, "transition_levels": [{"charges": "+3/+2", "above_valence_band_eV": 1.33, "below_conduction_band_eV": 0.1}, {"charges": "+2/+1", "above_valence_band_eV": 1.42, "below_conduction_band_eV": 0.01}, {"charges": "+1/0", "above_valence_band_eV": null, "below_conduction_band_eV": null}], "formation_energy_with_fermi_level_at_valence_band_top_eV": {"+3": -0.12, "+2": 1.21, "+1": 2.63, "0": null}, "formation_energy_with_fermi_level_in_mid_gap_eV": 2.03, "growth_for_these_energies": {"chemical_potentials_from_elements_at_0_K_eV": {"Bi": -3.52}, "in_equilibrium_with": ["solid BaBiO₃ from the Materials Project", "solid Ba₄Bi₂O₉ (structure by analogy)"]}, "opposite_growth": {"chemical_potentials_from_elements_at_0_K_eV": {"Bi": -2.95}, "in_equilibrium_with": ["solid BaBiO₃ from the Materials Project", "solid Bi₄O₇ from the Materials Project"], "adds_to_formation_energy_eV": 0.56}, "unpaired_electrons": {"+3": 0, "+2": 3, "+1": 2}}, "structure": {"cell": {"a": 8.011, "b": 11.038, "c": 8.175}, "sites": [["Ba", "4a", 0, 0, 0], ["Ba", "4c", 0.25, 0.25, 0.25], ["Bi", "4b", 0, 0, 0.5], ["Bi", "4d", 0.25, 0.25, 0.75], ["O", "4e", 0, 0.25, 0.8512], ["O", "8h", 0, 0.0915, 0.2851], ["O", "16j", 0.204, 0.1192, 0.5673]], "relaxed_in": "r²SCAN", "starting_structure": "a guess, made by putting other elements into another crystal's structure, and relaxing or resizing it with learned potentials"}, "ground_state": {"method": "r²SCAN", "program": "our DFT code", "energy_above_hull_meV_per_atom": 0, "magnetic_order": "none"}, "notes_on_the_results": {"notes": ["Charges from +3 to −5 were calculated, in a supercell of 88 atoms whose images lie 11.4 Å apart. There, at one mean-value k-point, away from Γ, VASP relaxed 78 defect structures with PBEsol, and then, with r²SCAN, the best at each charge that the defect held. A relaxation stops, often at its first step in the second functional, once it is predicted to gain under 4 meV more in the first or 8 meV in the second, and that gain is counted. One that runs out of steps may have up to 50 meV left. The size correction (after Kumagai and Oba) uses a static permittivity of 16.5 to 19.4 by axis. Of two sites it is on the one that is lowest at a charge of −5, by 0.90 eV in PBEsol. Its other charges were started only there, and on another site its levels may differ.", "Aligned by the mean electrostatic potential, HSE06's valence-band top lies 0.79 eV below r²SCAN's, and its conduction-band bottom 0.14 eV above r²SCAN's, whose gap is 0.50 eV with the supercell's settings. These values leave out spin–orbit coupling, which widens the ground state's gap by 0.03 eV. Unless it is said below, a deep level stays put while those edges move, so its depth changes by that edge's shift.", "The level (+1/0) isn't given: a further electron may well be held like the one before it, but this method can't show how deeply. It isn't known whether the defect can turn negative.", "At a charge of +1, with two unpaired electrons and 88% of the atoms' spin on four O, one O atom nearby moves 1.8 Å, and then has 1 O at 1.31 Å, while one other O atom moves 1.6 Å, and 4 atoms have between them formed 2 O–O bonds of 1.31 Å. At a charge of +2, with three unpaired electrons and 88% of the atoms' spin on four O, one O atom nearby moves 1.6 Å, and then has 1 O at 1.25 Å, while one other O atom moves 1.6 Å, and 4 atoms have between them formed 2 O–O bonds of 1.25 to 1.30 Å. At a charge of +3, one O atom nearby moves 1.7 Å, and then has 2 O at 1.44 Å, while 3 other O atoms move 1.2 to 1.7 Å, and 6 atoms have between them formed 4 O–O bonds of 1.44 Å.", "By these energies the crystal can't form from O₂ at 1000 K and 1 bar (−1.10 eV for O), so the growth that needs the least of that gas is taken, whether or not it is the best.", "At a charge of −3 or above, the vacancy's holes can bond the anions around it in many ways. So further starting structures brought those anions together, or moved one towards the empty site. The most promising new structures, if any, were also relaxed in r²SCAN, and count where it finds them clearly lower. A still lower one isn't ruled out. Not every starting structure settled in the search for a distortion that traps an electron at a charge of +3, so a lower state at a charge of +2 may have been missed.", "These further numbers aren't settled. By r²SCAN's own states, at +3, +2, +1, 0, −1, −2, −3, −4 and −5, (+1/0) lies 1.19 eV inside the conduction band.", "These numbers aren't settled, and are only for information. With the Fermi level at the valence-band top, the formation energy came out at 4.05 eV or less at a charge of 0. A bound isn't a run's energy, but that of the next charge with a weakly bound carrier added.", "With the Fermi level at the valence-band top, the formation energy is 6.53 eV at a charge of −1, 8.64 eV at −2, 10.97 eV at −3, 13.85 eV at −4 and 15.77 eV at −5. By these runs those charges are never stable, and in a larger cell the defect may not keep them.", "With the Fermi level less than 0.04 eV above the valence-band top its energy is below zero, so it would form until it had pushed the Fermi level back.", "The charge +2 is stable by only 0.05 eV, which is within this method's error, so it may not be stable at all. Each charge's spin was chosen at a k-point that splits degenerate levels, and in PBEsol unless another came close there, so a higher one may be the true one. Only the nearest neighbours are listed, so longer bonds may be left out.", "The remaining notes are on the crystal's structure and ground state.", "At its size, the gap in r²SCAN is typically 20 to 40% too narrow, by our tests, and can be under half the real one."], "on_the_method": {"known_error": "This sort of defect wasn't checked systematically, but donors' levels deeper than 0.1 eV were 0.4 eV from measured ones on average, and anion vacancies' 0.6 eV; formation energies were 0.5 eV off for Schottky and Frenkel pairs, nearly all in halides, and a like calculation of neutral oxygen vacancies was 0.8 eV off."}}, "run_times": {"this_property": ["Our DFT code, r²SCAN single point (22 atoms, 3×3×3 k-mesh): 15 s on 4 vCPUs (AMD EPYC).", "Our DFT code, HSE06 single point with band energies (22 atoms, 48 k-points, bands at 3 k-points): 19 min on 16 vCPUs (AMD EPYC).", "Our DFT code, r²SCAN single point with band energies (22 atoms, 4×4×4 k-mesh, bands at 4 k-points): 18 s on 4 vCPUs (AMD EPYC).", "Our DFT code, r²SCAN DFPT Γ-point phonons, permittivity and Born charges with their ground state (22 atoms, 4×4×4 k-mesh, further k-points of its own for the field's response): 2.5 min on 16 vCPUs (AMD EPYC).", "pydefect, finite-size charge corrections, 89 runs: 2 to 4 s each on 4 vCPUs, summing to 4.1 min.", "Its runs, timed or not, include those on the perfect crystal, and any on an element, but not those behind its hull of competing phases."]}}